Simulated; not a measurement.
{"formula": "Cu2InBSe4", "space_group": "I-4", "property": "surface energy and band edges", "of": {"face": "(1 1 2)", "terminations": ["Cu2InB, with Se at 0.58 Å beneath it as cut", "Se, with 2 Se at 0.32 Å beneath it as cut"]}, "method": {"name": "r²SCAN on a slab", "program": "dft"}, "notes": ["The cut breaks 3.8 Cu–Se (2.40 to 2.46 Å), 1.9 B–Se (2.09 Å) and 1.9 In–Se (2.59 Å) bonds per nm², for the two new faces together.", "The slab's two sides differ, so its energy and stress are their means, and any pair of numbers is in the order of the terminations.", "The slab is bare and stoichiometric. A learned potential (PET-OMat) chose its cut.", "The remaining notes are on the crystal's structure and ground state.", "r²SCAN puts Cu's and Ag's filled d levels too high, so such a compound's gap is typically 0.6 to 1.1 eV too narrow, and can close."], "caution": "Some of these results are doubtful; see the notes after them.", "structure": {"cell": {"a": 5.515, "c": 10.827}, "sites": [["Cu", "2a", 0, 0, 0], ["Cu", "2c", 0, 0.5, 0.25], ["In", "2b", 0, 0, 0.5], ["B", "2d", 0, 0.5, 0.75], ["Se", "8g", 0.2059, 0.2615, 0.8579]], "relaxed_in": "r²SCAN", "starting_structure": "a calculated one from the Open Quantum Materials Database", "slab": {"atoms": 48, "thickness_A": 19.0, "surface_cell": {"a": 6.67, "b": 7.8, "gamma": 90.0}}}, "values": {"mean_surface_energy_J_per_m2": null, "ionisation_energy_eV": null, "electron_affinity_eV": null}, "ground_state": {"method": "r²SCAN", "program": "dft", "energy_above_hull_meV_per_atom": 51, "magnetic_order": "none"}, "notes_on_the_results": {"notes": ["As cut, the slab has an electric field inside, from a polar cut or from charge that passes between its sides, and it wasn't relaxed. Another termination of this face needn't have one. Such a field tilts a slab's levels, and makes its energy depend on its thickness. So its figures are unreliable, and none is given as a value."], "on_the_method": {"known_error": "None applies, since it gives no value."}}, "run_times": {"this_property": ["The learned potential PET-OMat, first guess at the structure, which DFT may not use (8 atoms): 13 s on 4 vCPUs (Intel Xeon).", "The learned potential PET-OMat, screening and relaxations of candidate slabs, 4 runs (at most 128 atoms): from 65 s (1 face) to 4.3 min (13 faces) on 16 vCPUs, summing to 8.2 min.", "r²SCAN single point, 22 runs: from 23 s (16 atoms, 108 k-points) to 20 min (144 atoms, 20 k-points, cell with vacuum) on 16 vCPUs, summing to 75 min.", "r²SCAN single point, 5 runs: from 35 s (8 atoms, 220 k-points) to 73 s (16 atoms, 132 k-points) on 4 vCPUs, summing to 4.5 min.", "r²SCAN single point, 4 runs: from 18 s (8 atoms, 216 k-points) to 2.4 min (24 atoms, 30 k-points, cell with vacuum) on 4 vCPUs, summing to 3.8 min.", "r²SCAN relaxation in a fixed cell (24 atoms, 16 k-points, cell with vacuum, 5 steps): 3.8 min on 4 vCPUs (Intel Xeon Platinum 8488C).", "r²SCAN relaxation in a fixed cell, 6 runs (cell with vacuum): from 71 s (72 atoms, 8 k-points, 6 steps) to 9.6 min (144 atoms, 4 k-points, 7 steps) on 16 vCPUs, summing to 18 min.", "r²SCAN relaxation in a fixed cell (24 atoms, 16 k-points, cell with vacuum, 6 steps): 5 s on one H100 GPU.", "r²SCAN single point with band energies, 4 runs (cell with vacuum): from 92 s (40 atoms, 30 k-points, bands at 29 k-points) to 6.4 min (144 atoms, 6 k-points, bands at 14 k-points) on 16 vCPUs, summing to 16 min.", "r²SCAN single point with band energies, 2 runs (8 atoms, bands at 1 k-point): 10 s (5×5×5 k-mesh) and 11 s (128 k-points) on 4 vCPUs (Intel Xeon).", "HSE06 single point with band energies (8 atoms, 5×5×5 k-mesh, bands at 2 k-points): 38 s on 16 vCPUs (AMD EPYC).", "HSE06 single point, 3 runs (cell with vacuum): from 64 s (24 atoms, 9 k-points) to 2.3 min (48 atoms, 6 k-points) on 16 vCPUs, summing to 5.5 min.", "Together these used 34 vCPU-hours and 5 s of an H100.", "These runs were for 6 cuts of its faces together."]}}